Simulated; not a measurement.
{"formula": "Bi2PoSe2", "space_group": "R3m", "property": "band gap", "method": {"name": "HSE06, without phonons or spin–orbit coupling, but for the values that name the coupling", "program": "dft", "known_error": "In our tests on 56 compounds of Tl, Pb or Bi, HSE06 without spin–orbit coupling missed the measured gap by 0.5 eV on average, and was usually too wide."}, "notes": ["The change that spin–orbit coupling makes to the gap is from HSE06 made self-consistent with it.", "In our tests on 16 gaps under 4 eV, HSE06 with the coupling was 0.2 eV narrower than measured on average, and it can be 1 eV narrower in an ionic crystal.", "The remaining notes are on the crystal's structure and ground state.", "Rough estimates, from structures that learned potentials relaxed, put some other structures of this formula higher, and DFT didn't calculate them.", "Nearly all the compounds of Po from which the hull is built are copies of like elements' compounds, so a missing competing phase is likelier than usual."], "caution": "Some of these results are doubtful; see the notes after them.", "values": {"band_gap_eV": 0.65, "gap_type": "direct", "valence_top_at": "Γ", "conduction_bottom_at": "Γ", "least_direct_gap_eV": 0.65, "band_gap_with_spin_orbit_eV": 0.0}, "structure": {"cell": {"a": 4.258, "c": 29.902}, "sites": [["Bi", "3a", 0, 0, 0], ["Bi", "3a", 0, 0, 0.2078], ["Po", "3a", 0, 0, 0.3959], ["Se", "3a", 0, 0, 0.6017], ["Se", "3a", 0, 0, 0.8235]], "relaxed_in": "r²SCAN+rVV10", "starting_structure": "a guess, made by putting other elements into another crystal's structure, with its cell estimated from like compounds, by learned potentials and a fit to DFT's volumes"}, "ground_state": {"method": "r²SCAN+rVV10", "program": "dft", "energy_above_hull_meV_per_atom": 0, "band_gap_eV": 0.52, "band_gap_with_spin_orbit_eV": 0.0, "magnetic_order": "none"}, "notes_on_the_results": {"notes": ["With the coupling, any gap is under 0.05 eV."]}, "run_times": {"this_property": ["HSE06 single point with band energies (5 atoms, 100 k-points, bands at 6 k-points): 59 s on 16 vCPUs (Intel Xeon).", "HSE06+SOC single point with band energies (5 atoms, 100 k-points, bands at 2 k-points): 3.1 min on 16 vCPUs (AMD EPYC).", "Together these used 65 vCPU-minutes."]}}